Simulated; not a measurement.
{"formula": "MnCu14Au", "space_group": "Amm2", "property": "orbital make-up of the electronic states", "method": {"name": "r²SCAN, with Löwdin's projections of the states", "program": "our DFT code", "known_error": "In our tests on 61 crystals, our DFT code and VASP agreed within 0.05 eV on a centre and 1 point on a share nine times in ten, but another choice of orbitals often changes a share by 10 to 60% of itself, and typically moves a centre by 0.1 eV, or by 0.3 for an early metal's d and 0.7 for a metal's p."}, "notes": ["Our DFT code projects the states on free atoms' orbitals, made orthogonal by Löwdin's method, and our own script averages over energy, so counts and shares are approximate.", "A shell's centre is the mean energy of the middle 80% of its filled states, over all its element's atoms, and its marks are the means around their 10% and 90% points. Its count includes its share of the bonds, so a formally empty shell has one too.", "Energies are from the Fermi level, and states are counted down to −12 eV. A shell may have gaps between its marks, so its centre is a mean and needn't be a level. Weight in a distant band can pull a mark far out, and the centre too.", "Densities of states are of both spins, and are converged to about 5%, except beside narrow peaks and in dips. Those at the Fermi level are averaged over about 0.1 eV, so beside a steep edge they take in its tail.", "These states are calculated without spin–orbit coupling, which would split Au 5d.", "The remaining notes are on the crystal's structure and ground state.", "r²SCAN can give a metal moments that are too large, or that the real one lacks, and can choose the wrong order."], "caution": "Some of these results are doubtful; see the notes after them.", "values": {"filled_shells": {"Mn 3d": {"electrons_per_atom": 5.6, "centre_eV": -3.46, "lower_mark_eV": -5.6, "upper_mark_eV": -1.6}, "Cu 3d": {"electrons_per_atom": 9.8, "centre_eV": -2.99, "lower_mark_eV": -4.5, "upper_mark_eV": -1.8}, "Au 5d": {"electrons_per_atom": 9.7, "centre_eV": -5.71, "lower_mark_eV": -6.8, "upper_mark_eV": -2.6}}, "states_at_the_fermi_level_per_eV_per_atom": 0.3, "mean_states_per_eV_per_atom_in_ranges_from_the_fermi_level": {"−1.5 to 0 eV": 0.35, "−0.3 to 0 eV": 0.28, "0 to 0.3 eV": 0.32, "0 to 1.5 eV": 0.34}, "shares_at_the_fermi_level_percent": {"Cu 3d": 27, "Mn 3d": 7, "Au 5d": 2, "the rest": 64}, "states_at_the_fermi_level_per_eV_per_atom_of_its_element": {"Mn 3d": 0.31, "Cu 3d": 0.092, "Au 5d": 0.084}}, "structure": {"cell": {"a": 8.407, "b": 5.19, "c": 8.889}, "sites": [["Mn", "2a", 0, 0, 0], ["Cu", "2b", 0.5, 0, 0.1608], ["Cu", "2b", 0.5, 0, 0.661], ["Cu", "4c", 0.2543, 0, 0.8278], ["Cu", "4c", 0.2555, 0, 0.3256], ["Cu", "4d", 0, 0.2487, 0.7492], ["Cu", "4e", 0.5, 0.2497, 0.9092], ["Cu", "8f", 0.2603, 0.2471, 0.08], ["Au", "2a", 0, 0, 0.4998]], "relaxed_in": "r²SCAN", "starting_structure": "a calculated one from the Alexandria database"}, "ground_state": {"method": "r²SCAN", "program": "our DFT code", "energy_above_hull_meV_per_atom": 51, "magnetic_order": "antiferromagnetic"}, "notes_on_the_results": {"notes": ["Within 1.5 eV of the Fermi level the density of states, per eV and atom and averaged over about 0.1 eV, is highest (0.50) at the lower end of that range. Within 1.5 eV of the Fermi level it is lowest (0.27) at −0.20 eV.", "The rest of the states lies in shells that aren't named, such as most elements' outer s, or in no orbital, as between the atoms. At the Fermi level it is so large that the named shells are a poor description. Most metals' empty p shells aren't projected on, so their neighbours' counts and shares take in part of that weight."]}, "run_times": {"this_property": ["Our DFT code, r²SCAN single point with density of states (32 atoms, 7×7×7 k-mesh, 14×14×14 k-mesh for the density of states, spin-polarised): 46 min on 16 vCPUs (Intel Xeon)."]}}